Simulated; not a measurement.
{"property": "hyperfine couplings of a paramagnetic defect, as ESR and ENDOR would see them", "host": "wurtzite AlN", "formula": "AlN", "defect": "B on a site of Al next to an interstitial N", "symbol": "B_Al–N_i", "charge": 0, "spin_S": "1/2", "method": "Every coupling is calculated by DFT, and not measured, in the plane-wave PAW program VASP 6.6.1 (a patched build), with the tensors as in Szász, Hornos, Marsman and Gali (Phys. Rev. B 88, 075202). Each is under its method's name: the screened hybrid HSE06; DD-PBE0, an unscreened hybrid with a share of 1/ε∞ = 0.236 of exact exchange (with ε∞ from r²SCAN in our DFT code); the meta-GGA r²SCAN; or the GGA PBEsol. With less exact exchange a trapped carrier tends to spread further. The cell has 160 sites, on r²SCAN's lattice from our DFT code, with the Γ point alone, a cutoff of 400 eV and the PAW files Al_GW, B and N. The starting structure and the spin came from an earlier search over sites, shapes and spins, in r²SCAN and HSE06 in our DFT code. HSE06 relaxed it at that spin, aiming at forces under 0.05 eV/Å. Each method was then made self-consistent at that one structure and spin, from HSE06's orbitals. To show the one k-point's error, which is probably smaller in the hybrids, PBEsol was also run on a 2×2×2 Monkhorst–Pack mesh. The contact term includes VASP's perturbative term for the core's polarisation at B and N, which VASP finds with a GGA's potential in every method. It leaves out the frozen core's polarisation at Al. The calculation is scalar-relativistic, with no spin–orbit coupling, and so has no g shift and no orbital term. It has no vibrations either. Nuclear spins, moments and abundances are from EasySpin's table, after Stone (IAEA INDC(NDS)-0658 and 0650).", "lab_check": "For nuclei other than transition-metal guests' own, the method passed its check against 73 measured couplings of 45 centres: HSE06's median error in a coupling's size was 7%, with 65 within 30%. DD-PBE0's was 7%, r²SCAN's 10% and PBEsol's 19%. HSE06's median error in 16 measured quadrupole couplings' sizes was 8%, and 58 of 71 centres had the point group of their source's model. Signs weren't checked, and many of the measured values were read from abstracts or from others' tables. Another 8 measured centres have no finished calculation.", "known_error": "In tests in HSE06 on a few centres, the largest coupling of the atom with the most spin changed by up to 7% in a cell twice as large (5 centres, in SiC, AlN, Si₃N₄ and HfO₂), by up to 3% with a higher cutoff and finer grids (9 centres), and by under 1% when relaxed further (10). In the first two of those tests, weaker couplings changed by up to 11% and 6%. All of those were at the Γ point. For five more centres in smaller cells of InGaZnO₄, In₂O₃ and ZnO, three of them at a mean-value point, the higher cutoff and finer grids changed none by over 4%. In narrower gaps the spin reaches further, and the errors are larger: for Se⁺ in Si, in PBEsol, 512 sites on a mesh changed the nearest Si's coupling by about 20%, and a weaker one by over a factor of two. Each PAW file was tested on a few small radicals or free ions, against all-electron X2C in PySCF in the same functional, with the coupling's operator by our own code. Each isotope below has VASP's error in a for the worst test with s-like spin, and for the worst with pure p or d spin, whose a comes from polarisation alone, where there was such a test. Those errors are percentages of the all-electron HSE06 value, and a positive one lies on the side away from zero. With p or d spin, much of r²SCAN's and PBEsol's difference from HSE06 in a is this error in the core's treatment, so b and the atoms' spins compare the functionals more fairly. The field gradients weren't tested in that way. Quadrupole couplings of B, Zn, Ga, Ge and In may be somewhat off. Searching 61 defects again, with three times the random moves, found a lower state at 7 of their 183 stable charges (4%).", "definitions": "Couplings are for H = S·A·I, with the state's whole spin S, and include the sign of the isotope's magnetic moment. The isotropic part a is the contact term. The axial part b is half of the dipolar principal value of largest size, so an axial tensor has a + 2b along its axis and a − b across it. At g = 2, 28.0 MHz splits a line by 1 mT. Vzz is the electric field gradient's principal value of largest size, and η is |Vxx − Vyy|/|Vzz|. In the methods other than HSE06, b and Vzz are from the principal values whose axes lie nearest to HSE06's. An atom's spin is the net spin, in electrons, of all the space that is nearer to it than to any other atom, so a vacancy's is shared among its neighbours. The parts by angular momentum are those within its PAW sphere, which misses much of a diffuse orbital and can take in some of a neighbour's. Places are in Å from the defect's middle. They and the axes are in the Cartesian frame of the primitive cell below. A small v is a vacancy.", "notes": ["The quadrupole coupling of Al may be somewhat too small, through its PAW file."], "structure_in_HSE06": {"in_words": "One B lies 0.37 Å from a 4-fold site of Al, with 4 N at 1.51 to 1.64 Å. One N lies between the sites, with 1 N at 1.36 Å, 1 B at 1.51 Å and 3 Al at 2.07 to 2.29 Å. Those two atoms are 1.51 Å apart.", "atoms_as_element_x_y_z_spin": ["N -0.65 0.37 0.01 0.58", "B 0.65 -0.37 -0.01 0.00", "N -1.44 0.83 -1.01 0.24", "N 1.83 0.53 -0.70 0.02", "N 0.64 -0.37 1.64 0.01", "N 0.47 -1.86 -0.70 0.02", "Al -1.06 0.61 2.02 0.00", "Al -2.85 -0.22 -0.20 0.02", "Al -1.23 2.58 -0.20 0.02"]}, "spin_on_all_atoms_by_element": {"HSE06": {"Al": 0.06, "B": 0.0, "N": 0.95}, "DD-PBE0": {"Al": 0.06, "B": 0.0, "N": 0.95}, "r²SCAN": {"Al": 0.05, "B": -0.01, "N": 0.95}, "PBEsol": {"Al": 0.08, "B": 0.0, "N": 0.92}, "PBEsol on the mesh": {"Al": 0.07, "B": 0.0, "N": 0.92}}, "isotopes": {"¹⁴N": {"I": "1", "γ/2π_MHz/T": 3.078, "Q_barn": 0.02044, "natural_abundance_percent": 99.632, "tests_on_radicals": {"with s-like spin": {"all_electron_a_in_HSE06_MHz": 127, "VASP's_error_percent": {"HSE06": 2, "r²SCAN": 13, "PBEsol": 5}}, "with pure p spin": {"all_electron_a_in_HSE06_MHz": 26.2, "VASP's_error_percent": {"HSE06": 6, "r²SCAN": 67, "PBEsol": 22}}, "VASP's_error_in_b_in_HSE06_percent": 3}}, "¹¹B": {"I": "3/2", "γ/2π_MHz/T": 13.663, "Q_barn": 0.04059, "natural_abundance_percent": 80.1, "tests_on_radicals": {"with s-like spin": {"all_electron_a_in_HSE06_MHz": 375, "VASP's_error_percent": {"HSE06": 1, "r²SCAN": 2, "PBEsol": 4}}, "with pure p spin": {"all_electron_a_in_HSE06_MHz": -22.0, "VASP's_error_percent": {"HSE06": 99, "r²SCAN": -81, "PBEsol": 5}}, "VASP's_error_in_b_in_HSE06_percent": 2}}, "²⁷Al": {"I": "5/2", "γ/2π_MHz/T": 11.103, "Q_barn": 0.1466, "natural_abundance_percent": 100.0, "tests_on_radicals": {"with s-like spin": {"all_electron_a_in_HSE06_MHz": 640, "VASP's_error_percent": {"HSE06": -1, "r²SCAN": -5, "PBEsol": 0}}, "with pure p spin": {"all_electron_a_in_HSE06_MHz": -118, "VASP's_error_percent": {"HSE06": 4, "r²SCAN": 11, "PBEsol": -4}}, "VASP's_error_in_b_in_HSE06_percent": 0}}}, "about_the_shells": "No symmetry was imposed on the runs. The approximate point group has those of the crystal's operations that keep the nearby atoms within 0.07 Å (0.2 Å in a flexible network, if its bonds match), and the main spins and their couplings within 15%, in HSE06 or on a mesh if one was run. Spins and tensors are averaged over it, since the supercell and its k-point often have less symmetry than the defect. Where they split like nuclei by more than that, the group found is too low. A shell is the nuclei of one element that lie about as far from the defect's middle and whose principal values match within about 5% of the largest, by symmetry or by chance. Its values are their mean, and its place, neighbours and axis are those of one of them. Only the defect's own atoms, those with the most spin and the most strongly coupled are given, and none that lies nearly as close to the defect's image in the next cell. The values are for one frozen structure, whose spin can be gathered on fewer atoms than ESR finds. A real centre that hops or tunnels between like distortions shows their average, and one on another of the host's sites may differ.", "approximate_point_group": "Cs", "shells": [{"nucleus": "¹⁴N", "count": 1, "role": "the defect's own and the one with the most spin in HSE06", "place_Å": "-0.65 0.37 0.01", "neighbours": "1 N at 1.36 Å, 1 B at 1.51 Å and 3 Al at 2.07 to 2.29 Å", "spin_on_each_atom": {"HSE06": 0.58, "DD-PBE0": 0.578, "r²SCAN": 0.572, "PBEsol": 0.517, "PBEsol on the mesh": 0.516}, "spin_in_its_sphere_in_HSE06": {"s": 0.016, "p": 0.396}, "isotropic_a_MHz": {"HSE06": 23.8, "DD-PBE0": 23.0, "r²SCAN": 40.3, "PBEsol": 14.2, "PBEsol on the mesh": 14.1}, "core's_part_of_a_in_HSE06_MHz": -31.0, "axial_b_MHz": {"HSE06": 31.4, "DD-PBE0": 31.3, "r²SCAN": 31.7, "PBEsol": 27.6, "PBEsol on the mesh": 27.6}, "principal_values_in_HSE06_MHz": [86.6, -8.06, -7.1], "axis_of_b_in_HSE06": "0.50 0.87 0.00", "quadrupole_coupling_eQVzz/h_MHz": {"HSE06": -4.79, "DD-PBE0": -4.79, "r²SCAN": -4.79, "PBEsol": -4.42, "PBEsol on the mesh": -4.43}, "η_in_HSE06": 0.21}, {"nucleus": "¹¹B", "count": 1, "role": "the defect's own", "place_Å": "0.65 -0.37 -0.01", "from_the_nearest_atom_with_the_most_spin_Å": 1.51, "neighbours": "4 N at 1.51 to 1.64 Å", "spin_on_each_atom": {"HSE06": -0.002, "DD-PBE0": -0.002, "r²SCAN": -0.005, "PBEsol": 0.002, "PBEsol on the mesh": 0.002}, "spin_in_its_sphere_in_HSE06": {"s": -0.004, "p": -0.013}, "isotropic_a_MHz": {"HSE06": -18.4, "DD-PBE0": -18.2, "r²SCAN": -21.5, "PBEsol": -13.8, "PBEsol on the mesh": -13.8}, "core's_part_of_a_in_HSE06_MHz": 2.14, "axial_b_MHz": {"HSE06": 2.51, "DD-PBE0": 2.51, "r²SCAN": 2.36, "PBEsol": 2.3, "PBEsol on the mesh": 2.3}, "principal_values_in_HSE06_MHz": [-21.6, -20.2, -13.4], "axis_of_b_in_HSE06": "0.86 -0.50 -0.09", "quadrupole_coupling_eQVzz/h_MHz": {"HSE06": -0.46, "DD-PBE0": -0.47, "r²SCAN": -0.51, "PBEsol": -0.5, "PBEsol on the mesh": -0.52}, "η_in_HSE06": 0.27}, {"nucleus": "¹⁴N", "count": 1, "place_Å": "-1.44 0.83 -1.01", "from_the_nearest_atom_with_the_most_spin_Å": 1.36, "neighbours": "1 N at 1.36 Å and 3 Al at 1.88 to 1.94 Å", "spin_on_each_atom": {"HSE06": 0.242, "DD-PBE0": 0.242, "r²SCAN": 0.238, "PBEsol": 0.242, "PBEsol on the mesh": 0.242}, "spin_in_its_sphere_in_HSE06": {"s": 0.005, "p": 0.156}, "isotropic_a_MHz": {"HSE06": 5.07, "DD-PBE0": 4.76, "r²SCAN": 12.3, "PBEsol": 2.08, "PBEsol on the mesh": 2.1}, "core's_part_of_a_in_HSE06_MHz": -12.7, "axial_b_MHz": {"HSE06": 13.5, "DD-PBE0": 13.5, "r²SCAN": 13.3, "PBEsol": 12.9, "PBEsol on the mesh": 12.9}, "principal_values_in_HSE06_MHz": [32.1, -8.79, -8.1], "axis_of_b_in_HSE06": "0.50 0.87 0.00", "quadrupole_coupling_eQVzz/h_MHz": {"HSE06": -3.57, "DD-PBE0": -3.57, "r²SCAN": -3.56, "PBEsol": -3.4, "PBEsol on the mesh": -3.4}, "η_in_HSE06": 0.84}, {"nucleus": "²⁷Al", "count": 2, "place_Å": "-2.85 -0.22 -0.20", "from_the_nearest_atom_with_the_most_spin_Å": 2.28, "neighbours": "5 N at 1.86 to 2.28 Å", "spin_on_each_atom": {"HSE06": 0.018, "DD-PBE0": 0.018, "r²SCAN": 0.017, "PBEsol": 0.022, "PBEsol on the mesh": 0.021}, "spin_in_its_sphere_in_HSE06": {"s": 0.002, "p": 0.002, "d": 0.007}, "isotropic_a_MHz": {"HSE06": 20.7, "DD-PBE0": 21.3, "r²SCAN": 23.9, "PBEsol": 30.6, "PBEsol on the mesh": 27.8}, "axial_b_MHz": {"HSE06": 2.87, "DD-PBE0": 2.89, "r²SCAN": 2.81, "PBEsol": 2.93, "PBEsol on the mesh": 2.91}, "principal_values_in_HSE06_MHz": [26.5, 17.9, 17.8], "axis_of_b_in_HSE06": "-0.46 -0.55 0.70", "quadrupole_coupling_eQVzz/h_MHz": {"HSE06": 9.43, "DD-PBE0": 9.45, "r²SCAN": 9.14, "PBEsol": 9.44, "PBEsol on the mesh": 9.39}, "η_in_HSE06": 0.41}, {"nucleus": "²⁷Al", "count": 1, "place_Å": "-1.19 0.69 -2.86", "from_the_nearest_atom_with_the_most_spin_Å": 2.93, "neighbours": "4 N at 1.86 to 1.88 Å", "spin_on_each_atom": {"HSE06": 0.003, "DD-PBE0": 0.003, "r²SCAN": 0.002, "PBEsol": 0.004, "PBEsol on the mesh": 0.004}, "spin_in_its_sphere_in_HSE06": {"s": -0.001, "p": -0.002, "d": 0.002}, "isotropic_a_MHz": {"HSE06": -10.3, "DD-PBE0": -10.2, "r²SCAN": -11.5, "PBEsol": -9.21, "PBEsol on the mesh": -9.15}, "axial_b_MHz": {"HSE06": 0.51, "DD-PBE0": 0.51, "r²SCAN": 0.44, "PBEsol": 0.5, "PBEsol on the mesh": 0.49}, "principal_values_in_HSE06_MHz": [-10.8, -10.8, -9.29], "axis_of_b_in_HSE06": "0.06 -0.03 1.00", "quadrupole_coupling_eQVzz/h_MHz": {"HSE06": 5.55, "DD-PBE0": 5.56, "r²SCAN": 5.28, "PBEsol": 5.2, "PBEsol on the mesh": 5.11}, "η_in_HSE06": 0.04}, {"nucleus": "²⁷Al", "count": 1, "place_Å": "-1.06 0.61 2.02", "from_the_nearest_atom_with_the_most_spin_Å": 2.07, "neighbours": "5 N at 1.92 to 2.07 Å", "spin_on_each_atom": {"HSE06": -0.003, "DD-PBE0": -0.003, "r²SCAN": -0.004, "PBEsol": -0.001, "PBEsol on the mesh": -0.001}, "spin_in_its_sphere_in_HSE06": {"s": -0.001, "p": -0.003}, "isotropic_a_MHz": {"HSE06": -10.2, "DD-PBE0": -10.1, "r²SCAN": -10.9, "PBEsol": -9.37, "PBEsol on the mesh": -9.3}, "axial_b_MHz": {"HSE06": 0.54, "DD-PBE0": 0.54, "r²SCAN": 0.47, "PBEsol": 0.52, "PBEsol on the mesh": 0.52}, "principal_values_in_HSE06_MHz": [-10.7, -10.7, -9.08], "axis_of_b_in_HSE06": "-0.38 0.22 0.90", "quadrupole_coupling_eQVzz/h_MHz": {"HSE06": 2.24, "DD-PBE0": 2.24, "r²SCAN": 2.11, "PBEsol": 1.86, "PBEsol on the mesh": 1.84}, "η_in_HSE06": 0.54}, {"nucleus": "¹⁴N", "count": 2, "place_Å": "0.47 -1.86 -0.70", "from_the_nearest_atom_with_the_most_spin_Å": 2.59, "neighbours": "1 B at 1.64 Å and 3 Al at 1.91 to 1.95 Å", "spin_on_each_atom": {"HSE06": 0.025, "DD-PBE0": 0.025, "r²SCAN": 0.027, "PBEsol": 0.028, "PBEsol on the mesh": 0.029}, "spin_in_its_sphere_in_HSE06": {"s": 0.003, "p": 0.017}, "isotropic_a_MHz": {"HSE06": 6.8, "DD-PBE0": 6.78, "r²SCAN": 7.37, "PBEsol": 6.52, "PBEsol on the mesh": 6.36}, "core's_part_of_a_in_HSE06_MHz": -1.14, "axial_b_MHz": {"HSE06": 1.4, "DD-PBE0": 1.4, "r²SCAN": 1.52, "PBEsol": 1.49, "PBEsol on the mesh": 1.54}, "principal_values_in_HSE06_MHz": [9.59, 5.41, 5.38], "axis_of_b_in_HSE06": "-0.50 0.77 0.39", "quadrupole_coupling_eQVzz/h_MHz": {"HSE06": 1.46, "DD-PBE0": 1.46, "r²SCAN": 1.48, "PBEsol": 1.38, "PBEsol on the mesh": 1.37}, "η_in_HSE06": 0.06}, {"nucleus": "²⁷Al", "count": 2, "place_Å": "1.98 -2.91 -0.19", "from_the_nearest_atom_with_the_most_spin_Å": 4.21, "neighbours": "4 N at 1.88 to 1.91 Å", "spin_on_each_atom": {"HSE06": 0.003, "DD-PBE0": 0.003, "r²SCAN": 0.003, "PBEsol": 0.004, "PBEsol on the mesh": 0.003}, "spin_in_its_sphere_in_HSE06": {"p": 0.001}, "isotropic_a_MHz": {"HSE06": 4.91, "DD-PBE0": 5.02, "r²SCAN": 5.75, "PBEsol": 7.01, "PBEsol on the mesh": 5.58}, "axial_b_MHz": {"HSE06": 0.58, "DD-PBE0": 0.58, "r²SCAN": 0.65, "PBEsol": 0.73, "PBEsol on the mesh": 0.73}, "principal_values_in_HSE06_MHz": [6.07, 4.44, 4.22], "axis_of_b_in_HSE06": "0.78 -0.47 0.41", "quadrupole_coupling_eQVzz/h_MHz": {"HSE06": 1.7, "DD-PBE0": 1.7, "r²SCAN": 1.64, "PBEsol": 1.64, "PBEsol on the mesh": 1.65}, "η_in_HSE06": 0.45}], "agreement_between_methods": {"about": "Each is against HSE06. The overlap is 1 − Σ|s − s′|/Σ(|s| + |s′|) over all atoms, and is 1 where their spins are the same. The counts and the mean are over the shells above that have a principal value of 5 MHz or more in HSE06, and the mean is of the changes' sizes, in the principal value whose axis lies nearest to that of HSE06's largest. DD-PBE0 has nearly HSE06's share of exact exchange in this host, so their agreement is little test.", "DD-PBE0": {"overlap_of_the_atoms'_spins": 1.0, "shells_with_the_same_sign_of_a": "8 of 8", "same_strongest_shell": true, "mean_change_in_the_largest_principal_value_percent": 1}, "r²SCAN": {"overlap_of_the_atoms'_spins": 0.98, "shells_with_the_same_sign_of_a": "8 of 8", "same_strongest_shell": true, "mean_change_in_the_largest_principal_value_percent": 13}, "PBEsol": {"overlap_of_the_atoms'_spins": 0.94, "shells_with_the_same_sign_of_a": "8 of 8", "same_strongest_shell": true, "mean_change_in_the_largest_principal_value_percent": 19}}, "host_crystal": {"space_group": "P6_3mc", "primitive_cell_Å": ["3.1071 0.0000 0.0000", "-1.5536 2.6908 0.0000", "0.0000 0.0000 4.9789"], "supercell_matrix": [[-4, 0, 0], [1, -2, 2], [2, 5, 0]], "nearest_image_Å": 12.4}, "run_times": ["a rough start in PBEsol or PBEsol+U, an HSE06 relaxation, and the couplings in HSE06 and then in the three other methods, and in PBEsol on a mesh, in VASP (161 atoms): 4,157 s on 16 vCPUs (Intel Xeon)."]}